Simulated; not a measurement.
{"material": "amorphous Ge₃₅As₁₇Se₄₈", "nominal_atomic_percent": {"As": 17.0, "Ge": 35.0, "Se": 48.0}, "how_its_cells_were_made": "A learned potential (a NEP) cooled 6 melts of about 100 atoms (starting temperature 1200 K) at 0.7 K/ps, under 0.3 GPa, and another, PET-MAD, annealed them. VASP, in r²SCAN+rVV10 without spin, then relaxed each glass's atoms and volume at 0 K. The melts were cooled under a load, which was chosen to bring six trial glasses near their measured densities. So fast a quench leaves more disorder than a real glass has, and the composition may really crystallise or unmix.", "cell": "Number 4 of 6. One cell's values scatter about the glass's.", "atoms_in_the_cell": {"As": 18, "Ge": 36, "Se": 49}, "structure": {"method": "A learned potential's quench, last relaxed in r²SCAN+rVV10 by our DFT code.", "cubic_cell_side_angstrom": 14.268, "positions_angstrom": {"As": [[5.53, 3.99, 7.49], [2.88, 11.19, 8.32], [7.62, 11.99, 5.83], [10.08, 14.06, 7.5], [8.24, 0.14, 5.83], [1.66, 7.1, 13.23], [9.63, 11.65, 7.17], [12.09, 6.89, 9.73], [5.39, 10.43, 1.18], [5.46, 6.15, 2.6], [4.06, 5.85, 4.56], [5.86, 9.52, 9.05], [4.02, 13.78, 11.21], [13.7, 8.55, 2.25], [6.88, 5.61, 6.23], [7.85, 8.1, 1.55], [8.88, 4.94, 1.19], [9.48, 10.05, 9.08]], "Ge": [[7.12, 4.36, 2.84], [5.99, 7.21, 9.87], [10.38, 11.22, 12.45], [3.85, 7.38, 6.59], [4.12, 3.54, 5.53], [7.86, 10.37, 0.51], [0.42, 13.86, 6.65], [3.65, 4.38, 1.82], [12.17, 13.74, 6.05], [10.49, 3.52, 10.5], [11.69, 11.28, 5.81], [9.78, 14.2, 10.68], [2.83, 12.04, 3.89], [12.52, 4.79, 3.18], [1.08, 1.6, 5.11], [13.69, 12.16, 2.73], [1.68, 9.33, 2.06], [6.85, 0.61, 7.88], [14.07, 6.9, 0.63], [4.56, 5.0, 11.93], [5.13, 13.45, 0.22], [11.1, 8.48, 8.06], [4.41, 5.9, 8.47], [11.52, 12.23, 0.98], [1.67, 13.92, 10.67], [4.49, 13.01, 8.95], [10.72, 3.43, 1.93], [8.71, 10.99, 3.81], [7.22, 2.73, 9.4], [5.46, 1.88, 13.07], [4.93, 1.47, 4.33], [8.74, 5.76, 7.78], [0.85, 6.76, 8.55], [12.8, 4.23, 13.67], [13.81, 1.78, 10.99], [12.07, 0.88, 3.95]], "Se": [[4.53, 0.28, 7.14], [1.96, 3.38, 6.47], [3.62, 1.0, 0.06], [14.1, 8.13, 10.21], [5.38, 7.35, 12.13], [3.67, 9.68, 10.03], [13.99, 4.04, 11.64], [7.05, 0.17, 13.51], [8.68, 2.0, 11.43], [2.64, 1.19, 3.36], [0.12, 0.02, 12.45], [8.09, 10.57, 12.42], [6.2, 2.25, 2.33], [2.72, 4.97, 13.69], [10.63, 13.5, 13.01], [1.18, 1.56, 9.31], [1.57, 7.98, 6.63], [10.85, 9.98, 3.99], [4.63, 1.81, 10.8], [8.9, 12.24, 1.72], [12.9, 9.75, 7.15], [9.72, 6.88, 2.39], [0.41, 11.93, 5.07], [12.04, 6.46, 13.68], [6.89, 12.84, 9.22], [11.78, 1.44, 9.77], [2.45, 5.41, 9.69], [0.98, 11.89, 9.64], [9.93, 1.48, 3.08], [13.71, 0.31, 2.33], [7.13, 9.21, 3.54], [11.27, 2.52, 14.0], [14.23, 4.35, 1.36], [3.13, 9.53, 3.91], [3.06, 8.46, 0.31], [1.62, 11.8, 1.6], [6.26, 4.03, 13.46], [5.42, 12.53, 2.42], [5.37, 9.23, 6.7], [9.51, 3.47, 8.09], [11.34, 10.97, 10.26], [11.71, 10.1, 14.05], [13.07, 2.93, 4.79], [13.14, 5.53, 8.02], [10.06, 7.16, 6.38], [2.09, 5.8, 3.3], [8.31, 6.54, 9.98], [8.15, 4.02, 4.99], [4.48, 11.46, 13.43]]}}, "density": {"method": "The volume that VASP's r²SCAN+rVV10 gave after the learned potential's quench.", "known_error": "It was about 4% under the measured density in 32 chalcogenide glasses and films.", "g_per_cm3": 4.48}, "thermal_conductivity": {"method": "Calculated by the harmonic theory of Allen and Feldman, in r²SCAN+rVV10 without spin, by our plane-wave PAW DFT code. That relaxed the cell's atoms again at its volume, to 0.003 eV/Å, and found its force constants by perturbation theory, at 300 eV and Γ. They were interpolated to 4×4×4 wavevectors, with the long-ranged forces of the Born charges. A mode's diffusivity sums its couplings to the others by the heat flux, and we gave that sum's delta function a Gaussian's standard deviation of 0.42 meV, which is four spacings of the lower half of the modes. The modes have Bose–Einstein statistics, and the structure is frozen at every temperature. Anharmonicity, the long free paths of sound waves, any electrons' heat and a film's interfaces are left out.", "known_error": "It usually reads low, and it failed its check on changes. For about 35 chalcogenide glasses and films at room temperature, it gave a median of about 0.75 of the measured value, and 0.6 to 1.15 for eight in ten. Most bulk selenides read about 0.7, as did Ge₂Sb₂Te₅, the best-measured film, while one laboratory's films and two Te-rich glasses mostly read high. It followed the changes among bulk Ge–Ga–Se glasses, but among like tellurides it did worse than assuming none. Other temperatures are unchecked, and many such glasses soften or crystallise below 600 K.", "at_300_k_w_per_m_k": 0.165, "along_x_y_and_z_at_300_k_w_per_m_k": [0.172, 0.172, 0.15], "by_temperature_w_per_m_k": {"100 K": 0.147, "150 K": 0.157, "200 K": 0.161, "250 K": 0.164, "300 K": 0.165, "400 K": 0.166, "500 K": 0.167, "600 K": 0.167}}, "dielectric_response": {"method": "Perturbation theory in r²SCAN+rVV10 by our DFT code, on one shifted k-point, with the ions' part from the harmonic modes at Γ. One soft mode can dominate that part in a cell.", "known_error": "These weren't checked against measurements, and defect levels in a quenched cell's gap can inflate them. In 99 chalcogenide cells the electronic constant was a median 6% above that of a method in VASP, and the static one 9%. In this cell, the program warned that the k-points may be too few for this response.", "electronic_dielectric_constant": 9.56, "static_dielectric_constant": 14.6, "mean_born_charges_e": {"As": 0.12, "Ge": 2.04, "Se": -1.54}}, "run_times": ["r²SCAN+rVV10 relaxation, perturbation theory with a field and Allen–Feldman sums in our DFT code (103 atoms): 1,102 s on 16 vCPUs (AMD EPYC)."]}